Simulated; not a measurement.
{"formula": "SrLaGaO4", "space_group": "I4mm", "property": "point defect", "of": {"defect": "Zr on La's site"}, "method": {"name": "HSE06 supercell at one k-point, with the atoms held where r²SCAN left them after a search in PBEsol, and corrected for its size", "program": "VASP 6.6.1, with our DFT code for the band gap and the permittivities, and pydefect 0.10.1 for the correction"}, "notes": ["Charges from +1 to −1 were calculated, in a supercell of 63 atoms whose images lie 10.3 Å apart. There, at one mean-value k-point, away from Γ, VASP relaxed twelve defect structures with PBEsol, and then, with r²SCAN, the best at each charge that the defect held. A relaxation stops, often at its first step in the second functional, once it is predicted to gain under 4 meV more in the first or 8 meV in the second, and that gain is counted. One that runs out of steps may have up to 50 meV left. The size correction (after Kumagai and Oba) uses a static permittivity of 21 to 29 by axis.", "Where Zr has a partly filled d or f shell, its levels are less sure, since its structures and spins come from semilocal functionals, and a hybrid too can misplace such a shell. Much of the conduction-band bottom lies on La, whose 4f levels r²SCAN misplaces, so the defect's levels are less sure than usual.", "Only the nearest neighbours are listed, so longer bonds may be left out.", "The remaining notes are on the crystal's structure and ground state.", "The gap in r²SCAN is typically 20 to 30% too narrow, by our tests."], "caution": "Some of these results are doubtful; see the notes after them.", "structure": {"cell": {"a": 3.849, "c": 12.575}, "sites": [["Sr", "2a", 0, 0, 0], ["La", "2a", 0, 0, 0.2836], ["Ga", "2a", 0, 0, 0.6353], ["O", "2a", 0, 0, 0.4739], ["O", "2a", 0, 0, 0.8068], ["O", "4b", 0, 0.5, 0.147]], "relaxed_in": "r²SCAN", "starting_structure": "a calculated one from the Materials Project"}, "values": {"host_band_gap_eV": 4.79, "stable_charges": [1, 0], "further_charges_may_be_stable": true, "transition_levels": [{"charges": "+1/0", "above_valence_band_eV": null, "below_conduction_band_eV": null}]}, "ground_state": {"method": "r²SCAN", "program": "our DFT code", "energy_above_hull_meV_per_atom": 0, "magnetic_order": "none"}, "notes_on_the_results": {"notes": ["VASP then ran HSE06 on three of the defect's structures and on the perfect cell, with the atoms held. Those are the states that were stable in r²SCAN or might become so, with any other spin that lay lowest in PBEsol but that neither of the two could hold, and the hybrid hasn't tested any other charge. The valence-band top is the perfect cell's highest level, moved by r²SCAN's step from its k-point to the true top, and the gap of 4.8 eV is HSE06's by our DFT code.", "As the Fermi level rises through the gap, the defect's charge goes from +1 to 0. (+1/0) isn't settled: at a charge of 0, the study in r²SCAN, with self-interaction taken out, traps its electron, and the hybrid binds it less than that study does, and by under 0.6 eV if at all, on a structure from that study. It isn't known whether the defect can turn negative.", "Counting from the valence-band top, the study from r²SCAN's energies, in the same gap, has (+1/0) at 4.23 eV. That study's energy at a charge of 0 isn't plain r²SCAN's, whose self-interaction tends to spread a carrier. The trapped electron's energy is taken from its orbital, as calculated in the same structure without that carrier.", "At a charge of +1, it has 7 O at 1.98 to 2.43 Å, where La had 9 O at 2.39 to 2.74 Å (of which 2 O are now 3.29 Å away), and lies 0.3 Å off the site.", "With self-interaction taken out, the study in r²SCAN traps an electron 0.56 eV from the conduction-band bottom, at a charge of 0. Methods can differ by half an eV or more on such a carrier, even on one structure.", "These further numbers aren't settled. A state at a charge of 0 isn't counted, since a carrier is bound less than in r²SCAN with its self-interaction taken out. If it is counted, then by HSE06's own states, at +1 and 0, (+1/0) lies 0.16 eV below the conduction-band bottom.", "No starting structure put a second electron into the first one's distortion, so a state with two may lie lower than any here, which would deepen its level or add one.", "HSE06 often makes so wide a gap too narrow, by a few tenths of an eV or, in the widest, by over 2 eV, so levels may lie further from one edge or both than is given, and one just inside the true gap may be missed."], "on_the_method": {"known_error": "Twenty donors' levels were 0.13 eV from measured ones on average, but the eight deeper than 0.1 eV were 0.3 off and the worst 1.2."}}, "run_times": {"this_property": ["Our DFT code, r²SCAN single point (7 atoms, 100 k-points): 5 s on 4 vCPUs (Intel Xeon).", "Our DFT code, HSE06 single point with band energies (7 atoms, 75 k-points, bands at 4 k-points): 23 s on 16 vCPUs (Intel Xeon).", "Our DFT code, r²SCAN single point with band energies (7 atoms, 243 k-points, bands at 4 k-points): 5 s on 4 vCPUs (Intel Xeon).", "Our DFT code, r²SCAN DFPT Γ-point phonons, permittivity and Born charges with their ground state (7 atoms, 100 k-points, further k-points of its own for the field's response): 29 s on 4 vCPUs (AMD EPYC).", "pydefect, finite-size charge corrections, 19 runs: 2 to 3 s each on 4 vCPUs, summing to 45 s.", "Its runs, timed or not, include those on the perfect crystal, and the semilocal search for the defect's structures."]}}